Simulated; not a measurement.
{"material": "Rh₂Sn on H-terminated diamond(111)", "family": "contacts to diamond", "design": {"semiconductor": "diamond", "face": "(111)", "contact": "Rh2Sn", "termination": "H"}, "name": "Rh₂Sn on H-terminated diamond(111)", "semiconductor": "diamond", "semiconductor_face": "(111)", "contact": "Rh2Sn", "contact_structure": "relaxed from COD 1522864", "contact_space_group": "Pnma", "spin": "none, so any magnetic order is left out", "terminating_element": "H", "segregated_element": null, "method": "Periodic cells of alternating semiconductor and contact, each with two interfaces and its own orientation of the contact, which takes the strain. The learned potential PET-MAD chose each cell's endings and arrangement. Our DFT code then relaxed all but the semiconductor's middle in r²SCAN (PAW, 480 eV). A barrier joins r²SCAN's Fermi level to the bulk's HSE06 band edges through the electrostatic potential in that middle, with spin–orbit coupling in the valence edge. It and the interface energy are means of the cell's two interfaces. The interface energy is against the bulk semiconductor and the strained contact, whose strain energy is the learned potential's, at the chemical potentials given, which are in the middle of any range that is left free, and against the pure element for any added atoms. That with no reservoir has each cell at the potentials that favour it least, of those that the two crystals allow. A relaxation has settled once its forces are under 0.12 eV/Å and the next step promises under 0.03 eV, or once they are under 0.35 eV/Å and two steps have gained under 0.03 eV.", "check_against_measurements": {"summary": "This method failed its comparison with measurements on such contacts. Against published hole barriers of 38 contacts on bare or terminated diamond, it was 0.62 eV off (root mean square), and 0.31 eV too high on average. The difference between two contacts or terminations was 0.66 eV off, which ties with the 0.67 eV of predicting none. Compounds and interface energies are unchecked. That comparison came before terminated faces were made to keep their order, and a rerun of most of those cases was no better. The calculated gap is 5.30 eV, against a measured 5.47 (as quoted by Baumann and Nemanich, Journal of Applied Physics 83, 2072, 1998). So these values are this method's, and aren't known to be a real contact's.", "properties": {}}, "notes": ["the interface energy includes the added atoms' binding, against their own gas or crystal, so it can be negative", "every interface is clean and at 0 K; the search lets the outer 3 to 4 Å of each crystal mix, which for a reactive metal can take up most or all of the contact, as that may be only 11 Å thick", "the search is short and can miss the lowest arrangement, and the barriers have no image lowering or band bending", "the k-mesh is shifted to leave out the zone's centre, so states at a band's very edge aren't sampled; a negative barrier means that the Fermi level lies in the band, and its size is rough", "VASP supplied the band edges' small steps from the k-mesh to the true extrema, and the spin–orbit shift", "each face has one terminating atom for each of its outer atoms, and the search favoured arrangements that keep that layer on it under the contact"], "caution": "Some of these results are doubtful; see the notes after them.", "electron_barrier_eV": 4.81, "hole_barrier_eV": 0.48, "hse06_band_gap_eV": 5.3, "interface_energy_J_per_m2": -0.01, "interface_energy_with_no_reservoir_J_per_m2": 0.25, "values_are": "means over the cells", "cells_without_a_result": 0, "barrier_standard_error_eV": 0.1, "barrier_standard_error_is": "from the 0.14 eV by which such a contact's cells usually scatter", "chemical_potentials_against_the_elements_eV": {"C": 0.0, "Rh": -0.31, "Sn": -0.62}, "cells": [{"contact_face": "(100)", "contact_strains_percent": [3.2, -6.2], "area_angstrom2": 32.9, "formula": "C132H12Rh16Sn10", "electron_barrier_eV": 4.81, "hole_barrier_eV": 0.49, "interface_energy_J_per_m2": -0.14, "k_mesh": [6, 4, 1], "largest_force_eV_per_angstrom": 0.168, "relaxation_settled": true, "thickest_mixed_layer_angstrom": 0.0, "contact_atoms": 26, "contact_atoms_over_3.6_angstrom_from_the_semiconductors": 26, "structure_from_the_learned_potential": {"lattice_angstrom": [[0.0, 4.361, 0.0], [-7.553, 0.0, 0.0], [2.404, -0.667, 40.654]], "species": ["Rh", "Sn", "Rh", "Rh", "Rh", "Sn", "Sn", "H", "H", "H", "H", "H", "H", "C", "C", "C", "C", "C", "C", "C", "C", "C", "C", "C", "C", "C", "C", "C", "C", "C", "C", "C", "C", "C", "C", "C", "C", "C", "C", "C", "C", "C", "C", "C", "C", "C", "C", "C", "C", "C", "C", "C", "C", "C", "C", "C", "C", "C", "C", "C", "C", "C", "C", "C", "C", "C", "C", "C", "C", "C", "C", "C", "C", "C", "C", "C", "C", "C", "C", "C", "C", "C", "C", "C", "C", "C", "C", "C", "C", "C", "C", "C", "C", "C", "C", "C", "C", "C", "C", "C", "C", "C", "C", "C", "C", "C", "C", "C", "C", "C", "C", "C", "C", "C", "C", "C", "C", "C", "C", "C", "C", "C", "C", "C", "C", "C", "C", "C", "C", "C", "C", "C", "C", "C", "C", "C", "C", "C", "C", "C", "C", "C", "C", "C", "C", "H", "H", "H", "H", "H", "H", "Sn", "Sn", "Rh", "Rh", "Rh", "Rh", "Sn", "Sn", "Rh", "Rh", "Rh", "Rh", "Sn", "Sn", "Rh", "Rh", "Rh", "Rh", "Sn"], "cartesian_positions_angstrom": [[-0.496, 3.301, -17.266], [-3.04, 3.306, -17.236], [-5.466, 3.308, -16.2], [-1.979, 1.122, -15.963], [-6.957, 1.135, -15.176], [-4.378, 1.126, -15.013], [-0.73, 3.313, -14.662], [-6.296, 2.177, -11.602], [-5.03, 4.368, -11.596], [-2.513, -0.01, -11.602], [-3.779, 2.173, -11.598], [-1.249, 2.183, -11.596], [-7.547, 4.361, -11.596], [-6.294, 2.181, -10.5], [-3.776, 2.181, -10.498], [-2.519, 0.0, -10.501], [-1.261, 2.18, -10.496], [-5.036, 4.362, -10.496], [-0.001, 4.361, -10.496], [-5.035, 2.907, -10.014], [-3.778, 0.727, -10.014], [-2.518, 2.909, -10.012], [-7.553, 2.906, -10.016], [-1.261, 0.726, -10.013], [-6.296, 0.728, -10.014], [-3.781, 0.724, -8.468], [-5.038, 2.91, -8.471], [-0.002, 2.905, -8.47], [-2.516, 2.908, -8.466], [-1.261, 0.725, -8.47], [-6.293, 0.724, -8.47], [-6.298, 3.632, -7.953], [-5.038, 1.457, -7.957], [0.0, 1.45, -7.957], [-2.52, 1.451, -7.958], [-1.257, 3.634, -7.954], [-3.778, 3.63, -7.955], [-6.293, 3.629, -6.414], [-7.554, 1.452, -6.418], [-5.034, 1.45, -6.418], [-2.517, 1.457, -6.418], [-1.262, 3.635, -6.417], [-3.778, 3.638, -6.417], [-0.0, 4.358, -5.905], [-1.258, 2.182, -5.903], [-3.777, 2.183, -5.907], [-6.294, 2.175, -5.9], [-2.518, 0.003, -5.901], [-5.037, 4.359, -5.898], [-7.554, 4.358, -4.364], [-1.262, 2.184, -4.364], [-6.294, 2.177, -4.359], [-3.776, 2.182, -4.366], [-2.52, 4.364, -4.362], [-5.031, -0.002, -4.36], [-3.777, 0.731, -3.848], [-5.035, 2.906, -3.849], [-1.259, 0.73, -3.852], [-2.519, 2.91, -3.849], [-6.292, 0.721, -3.85], [-7.554, 2.904, -3.849], [-3.777, 0.727, -2.313], [-5.036, 2.907, -2.313], [-1.259, 0.727, -2.313], [-2.518, 2.907, -2.313], [-6.294, 0.727, -2.313], [-7.553, 2.907, -2.313], [-2.518, 1.454, -1.799], [-3.777, 3.634, -1.799], [0.0, 1.454, -1.799], [-1.259, 3.634, -1.799], [-5.036, 1.454, -1.799], [-6.294, 3.634, -1.799], [-2.518, 1.454, -0.257], [-3.777, 3.634, -0.257], [0.0, 1.454, -0.257], [-1.259, 3.634, -0.257], [-5.036, 1.454, -0.257], [-6.294, 3.634, -0.257], [-1.259, 2.18, 0.257], [-2.518, 4.361, 0.257], [-6.294, 2.18, 0.257], [0.0, 4.361, 0.257], [-3.777, 2.18, 0.257], [-5.036, 4.361, 0.257], [-1.259, 2.18, 1.799], [-2.518, 4.361, 1.799], [-6.294, 2.18, 1.799], [0.0, 4.361, 1.799], [-3.777, 2.18, 1.799], [-5.036, 4.361, 1.799], [0.0, 2.907, 2.313], [-1.259, 0.727, 2.313], [-5.036, 2.907, 2.313], [-6.294, 0.727, 2.313], [-2.518, 2.907, 2.313], [-3.777, 0.727, 2.313], [0.002, 2.908, 3.849], [-1.258, 0.726, 3.849], [-5.033, 2.907, 3.849], [-6.292, 0.728, 3.85], [-2.516, 2.907, 3.849], [-3.776, 0.726, 3.849], [-3.775, 3.634, 4.361], [-6.291, 3.634, 4.361], [-2.518, 1.453, 4.361], [-1.258, 3.633, 4.362], [-5.033, 1.455, 4.366], [-7.552, 1.454, 4.361], [-2.516, 1.459, 5.902], [-6.297, 3.631, 5.901], [-7.552, 1.452, 5.9], [-3.773, 3.633, 5.902], [-1.259, 3.634, 5.901], [-5.037, 1.449, 5.908], [-2.515, 4.365, 6.414], [-7.555, -0.001, 6.415], [-5.036, -0.008, 6.418], [-6.296, 2.179, 6.422], [-1.254, 2.183, 6.419], [-3.778, 2.18, 6.42], [-2.517, 4.361, 7.953], [-0.002, 0.002, 7.953], [-5.034, -0.002, 7.956], [-3.774, 2.178, 7.96], [-6.294, 2.179, 7.961], [-1.259, 2.183, 7.956], [-2.517, 2.909, 8.47], [-5.034, 2.907, 8.467], [-1.26, 0.729, 8.467], [-7.553, 2.91, 8.469], [-6.294, 0.722, 8.467], [-3.776, 0.723, 8.47], [-2.518, 2.904, 10.014], [-5.035, 2.908, 10.011], [-1.259, 0.725, 10.012], [-7.551, 2.907, 10.014], [-6.293, 0.73, 10.012], [-3.776, 0.727, 10.014], [-2.517, 1.451, 10.5], [-1.259, 3.632, 10.497], [-6.292, 3.636, 10.497], [-3.777, 3.633, 10.5], [-5.032, 1.455, 10.5], [-7.554, 1.452, 10.502], [-2.51, 1.454, 11.599], [-1.253, 3.63, 11.597], [-6.297, 3.632, 11.597], [-3.774, 3.63, 11.601], [-5.027, 1.461, 11.6], [-0.0, 1.443, 11.602], [-2.088, 0.412, 14.67], [-5.738, 2.604, 15.025], [-0.766, 2.592, 15.191], [-3.343, 2.614, 15.981], [-6.835, 0.423, 16.217], [-1.868, 0.45, 17.278], [-4.411, 0.426, 17.247], [-0.601, 2.628, 17.821], [-5.609, 2.605, 17.875], [-3.044, 2.631, 18.829], [-7.115, 0.44, 19.05], [-4.533, 0.455, 19.949], [-1.992, 0.45, 20.111], [-5.767, 2.635, 20.558], [-0.755, 2.628, 20.718], [-3.338, 2.635, 21.617], [-6.822, 0.452, 21.838], [-1.834, 0.459, 22.794], [-4.378, 0.455, 22.847]]}, "structure_relaxed_in_r2scan": {"lattice_angstrom": [[0.0, 4.361, 0.0], [-7.553, 0.0, 0.0], [2.401, -0.673, 40.572]], "species": ["Rh", "Sn", "Rh", "Rh", "Rh", "Sn", "Sn", "H", "H", "H", "H", "H", "H", "C", "C", "C", "C", "C", "C", "C", "C", "C", "C", "C", "C", "C", "C", "C", "C", "C", "C", "C", "C", "C", "C", "C", "C", "C", "C", "C", "C", "C", "C", "C", "C", "C", "C", "C", "C", "C", "C", "C", "C", "C", "C", "C", "C", "C", "C", "C", "C", "C", "C", "C", "C", "C", "C", "C", "C", "C", "C", "C", "C", "C", "C", "C", "C", "C", "C", "C", "C", "C", "C", "C", "C", "C", "C", "C", "C", "C", "C", "C", "C", "C", "C", "C", "C", "C", "C", "C", "C", "C", "C", "C", "C", "C", "C", "C", "C", "C", "C", "C", "C", "C", "C", "C", "C", "C", "C", "C", "C", "C", "C", "C", "C", "C", "C", "C", "C", "C", "C", "C", "C", "C", "C", "C", "C", "C", "C", "C", "C", "C", "C", "C", "C", "H", "H", "H", "H", "H", "H", "Sn", "Sn", "Rh", "Rh", "Rh", "Rh", "Sn", "Sn", "Rh", "Rh", "Rh", "Rh", "Sn", "Sn", "Rh", "Rh", "Rh", "Rh", "Sn"], "cartesian_positions_angstrom": [[-0.489, 3.3, -17.225], [-3.03, 3.306, -17.145], [-5.463, 3.307, -16.168], [-1.975, 1.124, -15.909], [-6.964, 1.129, -15.125], [-4.386, 1.126, -14.966], [-0.746, 3.309, -14.62], [-6.294, 2.177, -11.612], [-5.036, 4.363, -11.612], [-2.515, -0.001, -11.611], [-3.778, 2.178, -11.614], [-1.256, 2.18, -11.61], [-7.548, 4.365, -11.613], [-6.295, 2.181, -10.509], [-3.776, 2.181, -10.511], [-2.517, 0.002, -10.508], [-1.259, 2.182, -10.507], [-5.037, 4.361, -10.51], [0.0, 4.361, -10.51], [-5.036, 2.907, -10.026], [-3.778, 0.728, -10.026], [-2.518, 2.909, -10.026], [-7.553, 2.908, -10.023], [-1.257, 0.728, -10.024], [-6.295, 0.727, -10.024], [-3.776, 0.726, -8.478], [-5.035, 2.908, -8.478], [-0.001, 2.907, -8.475], [-2.515, 2.91, -8.478], [-1.261, 0.729, -8.478], [-6.295, 0.728, -8.477], [-6.294, 3.634, -7.964], [-5.035, 1.454, -7.963], [-0.002, 1.453, -7.963], [-2.518, 1.456, -7.963], [-1.258, 3.637, -7.964], [-3.775, 3.633, -7.964], [-6.295, 3.638, -6.423], [-7.552, 1.455, -6.422], [-5.034, 1.456, -6.421], [-2.516, 1.453, -6.421], [-1.259, 3.634, -6.423], [-3.777, 3.634, -6.422], [-0.002, 4.362, -5.91], [-1.258, 2.182, -5.91], [-3.774, 2.181, -5.906], [-6.294, 2.184, -5.911], [-2.517, -0.002, -5.909], [-5.035, 4.362, -5.91], [-7.551, 4.361, -4.369], [-1.259, 2.18, -4.369], [-6.295, 2.184, -4.369], [-3.779, 2.179, -4.365], [-2.518, 4.359, -4.368], [-5.036, 0.001, -4.369], [-3.777, 0.725, -3.853], [-5.037, 2.909, -3.854], [-1.259, 0.726, -3.855], [-2.518, 2.905, -3.854], [-6.294, 0.73, -3.854], [-7.555, 2.908, -3.854], [-3.777, 0.727, -2.313], [-5.036, 2.907, -2.313], [-1.259, 0.727, -2.313], [-2.518, 2.907, -2.313], [-6.294, 0.727, -2.313], [-7.553, 2.907, -2.313], [-2.518, 1.454, -1.799], [-3.777, 3.634, -1.799], [0.0, 1.454, -1.799], [-1.259, 3.634, -1.799], [-5.036, 1.454, -1.799], [-6.294, 3.634, -1.799], [-2.518, 1.454, -0.257], [-3.777, 3.634, -0.257], [0.0, 1.454, -0.257], [-1.259, 3.634, -0.257], [-5.036, 1.454, -0.257], [-6.294, 3.634, -0.257], [-1.259, 2.18, 0.257], [-2.518, 4.361, 0.257], [-6.294, 2.18, 0.257], [0.0, 4.361, 0.257], [-3.777, 2.18, 0.257], [-5.036, 4.361, 0.257], [-1.259, 2.18, 1.799], [-2.518, 4.361, 1.799], [-6.294, 2.18, 1.799], [0.0, 4.361, 1.799], [-3.777, 2.18, 1.799], [-5.036, 4.361, 1.799], [0.0, 2.907, 2.313], [-1.259, 0.727, 2.313], [-5.036, 2.907, 2.313], [-6.294, 0.727, 2.313], [-2.518, 2.907, 2.313], [-3.777, 0.727, 2.313], [-0.0, 2.906, 3.854], [-1.259, 0.726, 3.854], [-5.035, 2.907, 3.854], [-6.296, 0.726, 3.854], [-2.516, 2.908, 3.853], [-3.774, 0.726, 3.853], [-3.776, 3.634, 4.367], [-6.294, 3.633, 4.367], [-2.517, 1.455, 4.367], [-1.258, 3.634, 4.369], [-5.035, 1.453, 4.364], [-7.554, 1.453, 4.369], [-2.518, 1.45, 5.909], [-6.293, 3.635, 5.909], [-7.552, 1.453, 5.911], [-3.777, 3.633, 5.908], [-1.257, 3.632, 5.91], [-5.036, 1.453, 5.906], [-2.517, 4.357, 6.423], [-7.553, -0.001, 6.423], [-5.035, 0.0, 6.423], [-6.293, 2.182, 6.423], [-1.259, 2.178, 6.424], [-3.777, 2.18, 6.423], [-2.518, 4.359, 7.965], [0.002, -0.002, 7.964], [-5.033, 0.0, 7.964], [-3.778, 2.183, 7.965], [-6.292, 2.178, 7.965], [-1.257, 2.18, 7.965], [-2.516, 2.905, 8.476], [-5.036, 2.909, 8.477], [-1.257, 0.726, 8.475], [-7.55, 2.905, 8.476], [-6.293, 0.725, 8.476], [-3.775, 0.729, 8.475], [-2.515, 2.908, 10.023], [-5.036, 2.905, 10.024], [-1.259, 0.726, 10.023], [-7.553, 2.906, 10.024], [-6.295, 0.726, 10.024], [-3.775, 0.725, 10.023], [-2.517, 1.454, 10.508], [-1.257, 3.634, 10.514], [-6.294, 3.633, 10.512], [-3.776, 3.632, 10.511], [-5.034, 1.451, 10.51], [-7.554, 1.453, 10.514], [-2.514, 1.458, 11.611], [-1.254, 3.632, 11.616], [-6.298, 3.631, 11.614], [-3.774, 3.63, 11.614], [-5.032, 1.452, 11.613], [-0.001, 1.45, 11.616], [-2.116, 0.421, 14.652], [-5.759, 2.608, 14.999], [-0.783, 2.6, 15.157], [-3.348, 2.613, 15.942], [-6.836, 0.425, 16.201], [-1.863, 0.44, 17.258], [-4.404, 0.429, 17.178], [-0.58, 2.619, 17.786], [-5.587, 2.608, 17.853], [-3.009, 2.624, 18.79], [-7.133, 0.435, 19.02], [-4.544, 0.448, 19.875], [-1.997, 0.441, 20.081], [-5.774, 2.627, 20.525], [-0.767, 2.621, 20.73], [-3.357, 2.63, 21.586], [-6.787, 0.445, 21.816], [-1.812, 0.454, 22.753], [-4.358, 0.448, 22.819]]}}, {"contact_face": "(101)", "contact_strains_percent": [3.2, 3.0], "area_angstrom2": 43.9, "formula": "C160H16Rh26Sn15", "electron_barrier_eV": 4.82, "hole_barrier_eV": 0.48, "interface_energy_J_per_m2": 0.12, "rough_electron_barriers_at_the_semiconductors_upper_and_lower_faces_from_the_field_in_its_middle_eV": [4.88, 4.76], "k_mesh": [6, 4, 1], "largest_force_eV_per_angstrom": 0.121, "relaxation_settled": true, "thickest_mixed_layer_angstrom": 0.0, "contact_atoms": 41, "contact_atoms_over_3.6_angstrom_from_the_semiconductors": 41, "structure_from_the_learned_potential": {"lattice_angstrom": [[0.0, 4.361, 0.0], [-10.071, 0.0, 0.0], [4.82, -1.75, 41.482]], "species": ["Rh", "Sn", "Rh", "Rh", "Rh", "Sn", "Sn", "Rh", "Rh", "Sn", "H", "H", "H", "H", "H", "H", "H", "H", "C", "C", "C", "C", "C", "C", "C", "C", "C", "C", "C", "C", "C", "C", "C", "C", "C", "C", "C", "C", "C", "C", "C", "C", "C", "C", "C", "C", "C", "C", "C", "C", "C", "C", "C", "C", "C", "C", "C", "C", "C", "C", "C", "C", "C", "C", "C", "C", "C", "C", "C", "C", "C", "C", "C", "C", "C", "C", "C", "C", "C", "C", "C", "C", "C", "C", "C", "C", "C", "C", "C", "C", "C", "C", "C", "C", "C", "C", "C", "C", "C", "C", "C", "C", "C", "C", "C", "C", "C", "C", "C", "C", "C", "C", "C", "C", "C", "C", "C", "C", "C", "C", "C", "C", "C", "C", "C", "C", "C", "C", "C", "C", "C", "C", "C", "C", "C", "C", "C", "C", "C", "C", "C", "C", "C", "C", "C", "C", "C", "C", "C", "C", "C", "C", "C", "C", "C", "C", "C", "C", "C", "C", "C", "C", "C", "C", "C", "C", "C", "C", "C", "C", "C", "C", "C", "C", "C", "C", "C", "C", "H", "H", "H", "H", "H", "H", "H", "H", "Sn", "Sn", "Rh", "Rh", "Sn", "Rh", "Rh", "Rh", "Sn", "Rh", "Rh", "Rh", "Sn", "Sn", "Rh", "Rh", "Rh", "Sn", "Rh", "Rh", "Sn", "Rh", "Rh", "Rh", "Sn", "Sn", "Rh", "Rh", "Rh", "Sn", "Rh"], "cartesian_positions_angstrom": [[-9.303, 2.27, -16.953], [-3.839, 4.451, -16.802], [-5.354, 2.271, -16.626], [-7.506, 4.454, -16.478], [-2.015, 2.272, -16.324], [-0.209, 4.451, -15.833], [-7.292, 2.274, -14.887], [-5.469, 4.451, -14.641], [-2.477, 4.452, -14.573], [-3.892, 2.271, -14.245], [-0.003, -0.008, -11.605], [-8.803, 2.172, -11.599], [-7.531, -0.005, -11.604], [-1.264, 2.168, -11.603], [-5.023, 0.003, -11.605], [-2.52, 4.367, -11.611], [-6.283, 2.18, -11.601], [-3.766, 2.196, -11.595], [-10.071, -0.007, -10.504], [-8.809, 2.174, -10.499], [-7.546, -0.004, -10.502], [-1.259, 2.17, -10.501], [-5.029, -0.003, -10.501], [-6.288, 2.174, -10.5], [-2.519, 4.356, -10.505], [-3.773, 2.18, -10.496], [-8.81, 0.718, -10.019], [-6.287, 0.721, -10.015], [-1.26, 0.717, -10.016], [-10.071, 2.9, -10.018], [-3.772, 0.726, -10.015], [-7.547, 2.902, -10.02], [-5.032, 2.905, -10.016], [-2.514, 2.903, -10.014], [-8.805, 0.722, -8.474], [-6.29, 0.722, -8.471], [-1.256, 0.726, -8.472], [-10.07, 2.904, -8.472], [-3.779, 0.72, -8.472], [-5.034, 2.907, -8.472], [-7.549, 2.905, -8.475], [-2.515, 2.901, -8.471], [-7.548, 1.452, -7.96], [0.007, 1.449, -7.96], [-1.258, 3.632, -7.961], [-8.809, 3.629, -7.962], [-5.033, 1.454, -7.959], [-6.292, 3.63, -7.958], [-2.52, 1.447, -7.959], [-3.774, 3.628, -7.958], [-7.547, 1.449, -6.418], [0.003, 1.454, -6.419], [-6.294, 3.633, -6.418], [-5.034, 1.448, -6.42], [-8.814, 3.629, -6.421], [-1.254, 3.63, -6.421], [-2.518, 1.449, -6.419], [-3.771, 3.633, -6.419], [0.001, -0.001, -5.905], [-7.555, -0.006, -5.904], [-8.806, 2.175, -5.905], [-1.259, 2.176, -5.907], [-2.511, -0.004, -5.906], [-3.776, 2.179, -5.909], [-5.032, 4.356, -5.904], [-6.29, 2.179, -5.906], [-10.068, 0.0, -4.364], [-7.553, -0.004, -4.362], [-2.516, -0.001, -4.366], [-8.814, 2.179, -4.363], [-1.258, 2.177, -4.365], [-3.774, 2.176, -4.367], [-6.293, 2.179, -4.365], [-5.033, -0.003, -4.363], [-3.774, 0.723, -3.85], [-5.032, 2.903, -3.851], [-1.257, 0.724, -3.851], [-2.517, 2.906, -3.852], [-8.809, 0.726, -3.851], [-0.001, 2.907, -3.851], [-6.293, 0.725, -3.852], [-7.552, 2.902, -3.851], [-3.777, 0.727, -2.313], [-5.036, 2.907, -2.313], [-1.259, 0.727, -2.313], [-2.518, 2.907, -2.313], [-8.812, 0.727, -2.313], [0.0, 2.907, -2.313], [-6.294, 0.727, -2.313], [-7.553, 2.907, -2.313], [-2.518, 1.454, -1.799], [-3.777, 3.634, -1.799], [0.0, 1.454, -1.799], [-1.259, 3.634, -1.799], [-7.553, 1.454, -1.799], [-8.812, 3.634, -1.799], [-5.036, 1.454, -1.799], [-6.294, 3.634, -1.799], [-2.518, 1.454, -0.257], [-3.777, 3.634, -0.257], [0.0, 1.454, -0.257], [-1.259, 3.634, -0.257], [-7.553, 1.454, -0.257], [-8.812, 3.634, -0.257], [-5.036, 1.454, -0.257], [-6.294, 3.634, -0.257], [-1.259, 2.18, 0.257], [-2.518, 4.361, 0.257], [-8.812, 2.18, 0.257], [0.0, 4.361, 0.257], [-6.294, 2.18, 0.257], [-7.553, 4.361, 0.257], [-3.777, 2.18, 0.257], [-5.036, 4.361, 0.257], [-1.259, 2.18, 1.799], [-2.518, 4.361, 1.799], [-8.812, 2.18, 1.799], [0.0, 4.361, 1.799], [-6.294, 2.18, 1.799], [-7.553, 4.361, 1.799], [-3.777, 2.18, 1.799], [-5.036, 4.361, 1.799], [0.0, 2.907, 2.313], [-1.259, 0.727, 2.313], [-7.553, 2.907, 2.313], [-8.812, 0.727, 2.313], [-5.036, 2.907, 2.313], [-6.294, 0.727, 2.313], [-2.518, 2.907, 2.313], [-3.777, 0.727, 2.313], [-0.002, 2.904, 3.85], [-1.258, 0.726, 3.852], [-7.552, 2.908, 3.851], [-8.81, 0.724, 3.854], [-5.035, 2.905, 3.851], [-6.293, 0.727, 3.851], [-2.516, 2.908, 3.851], [-3.777, 0.725, 3.852], [-7.552, 1.455, 4.366], [-5.035, 1.453, 4.367], [-6.293, 3.633, 4.365], [-8.814, 3.629, 4.363], [-1.257, 3.633, 4.364], [-2.518, 1.454, 4.365], [-3.777, 3.632, 4.363], [-10.07, 1.452, 4.365], [-7.549, 1.452, 5.91], [-5.033, 1.453, 5.908], [-6.292, 3.634, 5.908], [-2.518, 1.448, 5.91], [-8.812, 3.628, 5.905], [0.002, 1.454, 5.906], [-3.775, 3.635, 5.904], [-1.252, 3.63, 5.907], [-8.81, 2.176, 6.421], [-7.555, 4.358, 6.418], [-1.257, 2.176, 6.422], [-6.29, 2.18, 6.422], [-3.775, 2.182, 6.42], [-2.513, 4.354, 6.42], [-5.033, 4.361, 6.417], [-10.066, 4.362, 6.42], [-5.032, 0.001, 7.958], [-8.808, 2.178, 7.964], [-3.776, 2.176, 7.964], [-7.549, 4.356, 7.96], [0.002, 4.357, 7.963], [-2.515, 4.354, 7.963], [-1.257, 2.173, 7.966], [-6.287, 2.174, 7.966], [-5.031, 2.91, 8.45], [-8.808, 0.722, 8.447], [-3.772, 0.722, 8.451], [-2.516, 2.901, 8.456], [-1.258, 0.718, 8.455], [-7.547, 2.903, 8.449], [-6.292, 0.719, 8.451], [-10.069, 2.903, 8.452], [-5.034, 2.9, 9.551], [-8.812, 0.715, 9.549], [-1.256, 0.725, 9.555], [-2.516, 2.907, 9.556], [-3.773, 0.733, 9.551], [-7.54, 2.893, 9.549], [-6.285, 0.714, 9.552], [0.002, 2.895, 9.552], [-5.532, 2.694, 12.491], [-2.415, 0.51, 13.619], [-0.714, 2.701, 14.032], [-5.499, 0.513, 13.966], [-8.981, 0.514, 14.026], [-7.541, 2.693, 14.15], [-3.618, 2.69, 14.356], [-0.904, 0.524, 15.802], [-5.664, 2.698, 16.017], [-9.238, 2.704, 16.247], [-7.236, 0.518, 16.147], [-3.895, 0.514, 16.275], [-2.042, 2.704, 16.715], [-9.251, 0.523, 17.901], [-7.302, 2.7, 18.182], [-4.129, 2.698, 18.348], [-2.041, 0.521, 18.41], [-5.614, 0.52, 18.526], [-0.17, 2.702, 18.955], [-7.75, 0.52, 20.063], [-2.356, 2.703, 20.377], [-5.904, 2.703, 20.566], [-3.864, 0.522, 20.55], [-0.616, 0.521, 20.798], [-8.738, 2.702, 21.166], [-5.93, 0.524, 22.217], [-3.994, 2.703, 22.59], [-0.836, 2.704, 22.762], [-8.708, 0.52, 22.795], [-2.359, 0.524, 22.934], [-6.831, 2.704, 23.335]]}, "structure_relaxed_in_r2scan": {"lattice_angstrom": [[0.0, 4.361, 0.0], [-10.071, 0.0, 0.0], [4.8, -1.758, 41.535]], "species": ["Rh", "Sn", "Rh", "Rh", "Rh", "Sn", "Sn", "Rh", "Rh", "Sn", "H", "H", "H", "H", "H", "H", "H", "H", "C", "C", "C", "C", "C", "C", "C", "C", "C", "C", "C", "C", "C", "C", "C", "C", "C", "C", "C", "C", "C", "C", "C", "C", "C", "C", "C", "C", "C", "C", "C", "C", "C", "C", "C", "C", "C", "C", "C", "C", "C", "C", "C", "C", "C", "C", "C", "C", "C", "C", "C", "C", "C", "C", "C", "C", "C", "C", "C", "C", "C", "C", "C", "C", "C", "C", "C", "C", "C", "C", "C", "C", "C", "C", "C", "C", "C", "C", "C", "C", "C", "C", "C", "C", "C", "C", "C", "C", "C", "C", "C", "C", "C", "C", "C", "C", "C", "C", "C", "C", "C", "C", "C", "C", "C", "C", "C", "C", "C", "C", "C", "C", "C", "C", "C", "C", "C", "C", "C", "C", "C", "C", "C", "C", "C", "C", "C", "C", "C", "C", "C", "C", "C", "C", "C", "C", "C", "C", "C", "C", "C", "C", "C", "C", "C", "C", "C", "C", "C", "C", "C", "C", "C", "C", "C", "C", "C", "C", "C", "C", "H", "H", "H", "H", "H", "H", "H", "H", "Sn", "Sn", "Rh", "Rh", "Sn", "Rh", "Rh", "Rh", "Sn", "Rh", "Rh", "Rh", "Sn", "Sn", "Rh", "Rh", "Rh", "Sn", "Rh", "Rh", "Sn", "Rh", "Rh", "Rh", "Sn", "Sn", "Rh", "Rh", "Rh", "Sn", "Rh"], "cartesian_positions_angstrom": [[-9.399, 2.28, -17.06], [-3.78, 4.46, -16.819], [-5.334, 2.279, -16.695], [-7.535, 4.461, -16.551], [-2.077, 2.279, -16.375], [-0.242, 4.46, -15.84], [-7.33, 2.28, -15.018], [-5.496, 4.459, -14.726], [-2.488, 4.459, -14.541], [-3.883, 2.279, -14.278], [-0.005, 0.002, -11.624], [-8.812, 2.183, -11.62], [-7.547, -0.0, -11.621], [-1.265, 2.181, -11.621], [-5.035, 0.002, -11.62], [-2.518, 4.364, -11.623], [-6.293, 2.182, -11.617], [-3.776, 2.181, -11.608], [-10.071, 0.002, -10.521], [-8.812, 2.183, -10.518], [-7.552, 0.001, -10.518], [-1.26, 2.182, -10.519], [-5.036, 0.001, -10.515], [-6.294, 2.18, -10.514], [-2.516, 4.363, -10.516], [-3.778, 2.182, -10.506], [-8.812, 0.728, -10.03], [-6.294, 0.727, -10.027], [-1.258, 0.729, -10.03], [-10.072, 2.91, -10.031], [-3.776, 0.727, -10.026], [-7.552, 2.908, -10.03], [-5.038, 2.909, -10.025], [-2.518, 2.91, -10.026], [-8.812, 0.729, -8.48], [-6.296, 0.728, -8.476], [-1.26, 0.728, -8.479], [-10.071, 2.909, -8.481], [-3.777, 0.726, -8.476], [-5.036, 2.908, -8.476], [-7.552, 2.91, -8.479], [-2.516, 2.908, -8.477], [-7.554, 1.456, -7.968], [-0.001, 1.455, -7.967], [-1.258, 3.635, -7.966], [-8.812, 3.636, -7.968], [-5.035, 1.454, -7.967], [-6.294, 3.636, -7.966], [-2.519, 1.455, -7.966], [-3.776, 3.634, -7.967], [-7.553, 1.454, -6.424], [0.0, 1.451, -6.424], [-6.294, 3.636, -6.425], [-5.036, 1.456, -6.425], [-8.811, 3.633, -6.425], [-1.259, 3.633, -6.424], [-2.517, 1.454, -6.424], [-3.776, 3.636, -6.425], [0.001, -0.002, -5.908], [-7.553, 0.0, -5.91], [-8.813, 2.18, -5.91], [-1.258, 2.18, -5.91], [-2.517, 0.001, -5.91], [-3.776, 2.182, -5.911], [-5.035, 4.364, -5.911], [-6.295, 2.183, -5.911], [-10.071, 0.001, -4.366], [-7.554, 0.001, -4.368], [-2.518, 0.001, -4.368], [-8.812, 2.182, -4.368], [-1.259, 2.181, -4.367], [-3.778, 2.18, -4.369], [-6.296, 2.183, -4.37], [-5.037, 0.001, -4.369], [-3.777, 0.728, -3.855], [-5.036, 2.908, -3.855], [-1.259, 0.728, -3.856], [-2.519, 2.908, -3.856], [-8.812, 0.729, -3.855], [0.0, 2.908, -3.856], [-6.296, 0.73, -3.856], [-7.554, 2.909, -3.856], [-3.777, 0.727, -2.313], [-5.036, 2.907, -2.313], [-1.259, 0.727, -2.313], [-2.518, 2.907, -2.313], [-8.812, 0.727, -2.313], [0.0, 2.907, -2.313], [-6.294, 0.727, -2.313], [-7.553, 2.907, -2.313], [-2.518, 1.454, -1.799], [-3.777, 3.634, -1.799], [0.0, 1.454, -1.799], [-1.259, 3.634, -1.799], [-7.553, 1.454, -1.799], [-8.812, 3.634, -1.799], [-5.036, 1.454, -1.799], [-6.294, 3.634, -1.799], [-2.518, 1.454, -0.257], [-3.777, 3.634, -0.257], [0.0, 1.454, -0.257], [-1.259, 3.634, -0.257], [-7.553, 1.454, -0.257], [-8.812, 3.634, -0.257], [-5.036, 1.454, -0.257], [-6.294, 3.634, -0.257], [-1.259, 2.18, 0.257], [-2.518, 4.361, 0.257], [-8.812, 2.18, 0.257], [0.0, 4.361, 0.257], [-6.294, 2.18, 0.257], [-7.553, 4.361, 0.257], [-3.777, 2.18, 0.257], [-5.036, 4.361, 0.257], [-1.259, 2.18, 1.799], [-2.518, 4.361, 1.799], [-8.812, 2.18, 1.799], [0.0, 4.361, 1.799], [-6.294, 2.18, 1.799], [-7.553, 4.361, 1.799], [-3.777, 2.18, 1.799], [-5.036, 4.361, 1.799], [0.0, 2.907, 2.313], [-1.259, 0.727, 2.313], [-7.553, 2.907, 2.313], [-8.812, 0.727, 2.313], [-5.036, 2.907, 2.313], [-6.294, 0.727, 2.313], [-2.518, 2.907, 2.313], [-3.777, 0.727, 2.313], [-0.002, 2.906, 3.855], [-1.259, 0.727, 3.856], [-7.555, 2.906, 3.856], [-8.814, 0.726, 3.856], [-5.038, 2.908, 3.855], [-6.296, 0.728, 3.855], [-2.519, 2.907, 3.856], [-3.779, 0.726, 3.855], [-7.555, 1.453, 4.372], [-5.037, 1.455, 4.37], [-6.296, 3.635, 4.37], [-8.814, 3.633, 4.37], [-1.259, 3.634, 4.368], [-2.52, 1.453, 4.369], [-3.779, 3.634, 4.37], [-10.072, 1.455, 4.371], [-7.555, 1.454, 5.914], [-5.038, 1.454, 5.912], [-6.296, 3.635, 5.912], [-2.518, 1.451, 5.912], [-8.814, 3.632, 5.912], [-0.001, 1.454, 5.913], [-3.779, 3.634, 5.912], [-1.26, 3.632, 5.91], [-8.814, 2.179, 6.43], [-7.556, 4.36, 6.426], [-1.261, 2.18, 6.428], [-6.296, 2.182, 6.426], [-3.777, 2.18, 6.425], [-2.519, 4.358, 6.426], [-5.037, 4.362, 6.425], [-10.073, 4.361, 6.427], [-5.036, -0.0, 7.974], [-8.813, 2.179, 7.98], [-3.778, 2.178, 7.975], [-7.554, 4.361, 7.976], [-0.002, 4.358, 7.977], [-2.518, 4.358, 7.976], [-1.26, 2.177, 7.977], [-6.295, 2.18, 7.976], [-5.036, 2.907, 8.46], [-8.814, 0.725, 8.465], [-3.777, 0.724, 8.463], [-2.518, 2.905, 8.464], [-1.261, 0.724, 8.465], [-7.554, 2.908, 8.462], [-6.294, 0.726, 8.463], [-10.073, 2.906, 8.465], [-5.036, 2.904, 9.564], [-8.812, 0.726, 9.569], [-1.261, 0.724, 9.567], [-2.521, 2.903, 9.566], [-3.779, 0.726, 9.566], [-7.549, 2.907, 9.564], [-6.293, 0.728, 9.566], [-0.004, 2.906, 9.567], [-5.52, 2.7, 12.52], [-2.417, 0.52, 13.575], [-0.707, 2.701, 14.002], [-5.541, 0.52, 14.018], [-8.983, 0.52, 13.999], [-7.532, 2.7, 14.189], [-3.59, 2.7, 14.345], [-0.922, 0.521, 15.772], [-5.622, 2.7, 16.005], [-9.257, 2.701, 16.233], [-7.27, 0.52, 16.153], [-3.897, 0.52, 16.299], [-2.052, 2.701, 16.696], [-9.291, 0.521, 17.864], [-7.276, 2.701, 18.105], [-4.107, 2.7, 18.386], [-2.018, 0.521, 18.404], [-5.636, 0.52, 18.501], [-0.133, 2.701, 18.962], [-7.797, 0.521, 20.02], [-2.316, 2.702, 20.385], [-5.925, 2.701, 20.533], [-3.86, 0.522, 20.497], [-0.66, 0.522, 20.849], [-8.734, 2.701, 21.18], [-5.947, 0.521, 22.147], [-3.975, 2.702, 22.528], [-0.814, 2.702, 22.8], [-8.687, 0.521, 22.784], [-2.397, 0.522, 22.961], [-6.791, 2.701, 23.328]]}}], "notes_on_the_results": {"notes": ["at hole barriers under 0.59 eV the Fermi level is inside r²SCAN's own valence band, whose holes may hold the barrier up", "the search could add or remove atoms at the chemical potentials given, as if from a reservoir, and the interface energy includes what that gained; had the two crystals been their only source, with pure elements left over, the same cells would give 0.25 J/m², or less if those elements reacted in turn"]}, "run_times": ["structure search with the learned potential PET-MAD, 2 runs (170 to 217 atoms): 1,271 to 1,273 s each on 16 vCPUs (AMD EPYC).", "r²SCAN relaxation in our DFT code, 2 runs (170 to 217 atoms): 611 to 833 s each on 16 vCPUs (Intel Xeon).", "r²SCAN single point in our DFT code, 2 runs (170 to 217 atoms): 509 to 1,323 s each on 16 vCPUs (Intel Xeon)."]}